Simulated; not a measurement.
{"formula": "Hf2TiRh3", "space_group": "P-3m1", "property": "relaxed structure and formation energy", "method": {"name": "r²SCAN", "program": "dft", "known_error": "On alloys and other crystals with few anions or none in our tests, it missed measured formation enthalpies by 0.05 eV per atom and volumes by 1.5% on average. Its competing phases and elements may have used any of our builds. Put on one zero, their energies agreed within 0.13 meV per atom in nine of ten, but about one magnetic run in fifty ended in another state."}, "notes": ["A learned potential took the relaxation's first steps, and DFT finished it. No distortion of lower symmetry was looked for, except any that an order of spins or orbitals brings, so the crystal may be unstable against one.", "The values with spin–orbit coupling rest on a further run, with no atom moved. All the others leave it out.", "The hull is built from a list of measured and predicted phases of these elements, in the same method. Most of those were relaxed by a learned potential and then loosely by DFT, which in a few left the potential's cell as it was.", "In our tests the cohesive energies of 22 transition metals missed by 0.4 eV per atom on average, and a compound carries its elements' errors in proportion.", "The states at the Fermi level are averaged over about 0.1 eV.", "A label such as Rh1 counts that element's sites, in the structure's order.", "The formation energy is relative to hcp Hf, ω-Ti (lower in r²SCAN than its usual form) and fcc Rh."], "structure": {"cell": {"a": 4.528, "c": 5.557}, "sites": [["Hf", "2d", "1/3", "2/3", 0.3257], ["Ti", "1a", 0, 0, 0], ["Rh", "1b", 0, 0, 0.5], ["Rh", "2d", "1/3", "2/3", 0.8357]], "relaxed_in": "r²SCAN", "before_relaxation": {"source": "a calculated one from the Alexandria database", "space_group": "P-3m1", "cell": {"a": 4.546, "c": 5.598}, "sites": [["Hf", "2d", "1/3", "2/3", 0.3236], ["Ti", "1a", 0, 0, 0], ["Rh", "1b", 0, 0, 0.5], ["Rh", "2d", "1/3", "2/3", 0.83]]}}, "values": {"formation_energy_eV_per_atom": -0.825, "energy_above_hull_meV_per_atom": 92, "cohesive_energy_eV_per_atom": 6.45, "band_gap_eV": 0.0, "states_at_fermi_level_per_eV_per_atom": 1.09, "unenhanced_sommerfeld_coefficient_mJ_per_K2_per_mol_of_atoms": 2.57, "density_g_per_cm3": 12.01, "volume_Å3_per_atom": 16.44, "magnetic_order": "none", "formation_energy_with_spin_orbit_eV_per_atom": -0.83, "band_gap_with_spin_orbit_eV": 0.0, "states_at_fermi_level_with_spin_orbit_per_eV_per_atom": 1.09, "dimensions_of_bonding": 3, "is_polar": false, "nearest_neighbours_Å": {"Hf–Rh": 2.72, "Ti–Rh": 2.77}, "neighbours": {"Hf": "8 Rh at 2.72 to 2.83 Å, 3 Ti at 3.18 Å and 3 Hf at 3.25 Å", "Ti": "8 Rh (6 at 2.77 and 2 at 2.78 Å) and 6 Hf at 3.18 Å", "Rh1": "2 Ti at 2.78 Å, 6 Hf at 2.79 Å and 6 Rh at 3.21 Å", "Rh2": "5 Hf (1 at 2.72, 3 at 2.76 and 1 at 2.83 Å), 3 Ti at 2.77 Å and 6 Rh (3 at 3.19 and 3 at 3.21 Å)"}, "lowest_mixture_of_other_formulas": [{"formula": "HfRh", "space_group": "Cmcm", "share_of_atoms": 0.667, "formation_energy_eV_per_atom": -0.946, "structure_is_by_analogy": true}, {"formula": "TiRh", "space_group": "Cmcm", "share_of_atoms": 0.333, "formation_energy_eV_per_atom": -0.814, "structure_is_by_analogy": true}], "energy_above_that_mixture_meV_per_atom": 77}, "notes_on_the_results": {"notes": ["The crystal lies 92 meV per atom above another structure of this formula, one built by analogy with a form of Zr₂TiRh₃, in space group Immm. That structure has a formation energy of −0.917 eV per atom and 16.7 Å³ per atom, and is listed with 6 atoms in its primitive cell. On its own mesh of k-points, that structure's gap is zero in r²SCAN.", "No lower state came from starting with parallel or opposed spins."]}, "run_times": {"relaxation_and_ground_state": ["The learned potential PET-MAD, first guess at the structure, which DFT may not use (6 atoms): 24 s on 4 vCPUs (AMD EPYC).", "r²SCAN single point, 18 runs: from 11 s (6 atoms, 486 k-points, light settings) to 39 s (12 atoms, 243 k-points, spin-polarised, light settings) on 4 vCPUs (Intel Xeon), summing to 6.9 min.", "r²SCAN single point, 2 runs (12 atoms, spin-polarised, light settings): 26 s (256 k-points) and 30 s (224 k-points) on 16 vCPUs (Intel Xeon).", "r²SCAN relaxation (6 atoms, 448 k-points, 6 steps): 15 s on 4 vCPUs (Intel Xeon).", "r²SCAN relaxation (6 atoms, 972 k-points, 5 steps): 12 s on 16 vCPUs (Intel Xeon).", "r²SCAN single point with band energies (6 atoms, 525 k-points, bands at 231 k-points): 21 s on 4 vCPUs (Intel Xeon).", "r²SCAN single point with density of states (6 atoms, 243 k-points, 1,944-point k-mesh for the density of states): 9 s on 4 vCPUs (Intel Xeon).", "r²SCAN+SOC single point with density of states (6 atoms, 243 k-points, 1,944-point k-mesh for the density of states): 22 s on 16 vCPUs (Intel Xeon).", "Together these used 56 vCPU-minutes."]}}